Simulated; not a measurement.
{"formula": "LaNiPdAl5", "space_group": "Imm2", "property": "plasma frequency and Fermi velocity", "method": {"name": "r²SCAN", "program": "The DFT code and BoltzTraP2 26.3.1", "known_error": "In our tests on 28 metals, its plasma frequencies missed the measured ones by 13% in the median and were mostly too high, most of all in the magnets Fe and FeSn, at 1.7 and 2.6 times the measured."}, "notes": ["BoltzTraP2 interpolated the bands from 244 irreducible k-points. The sums over the Fermi surface are at 300 K, without spin–orbit coupling. The plasma frequency is Drude's, unscreened. All electrons are taken to have one mean free path λ, which isn't calculated. Correlations that make electrons heavier are left out."], "structure": {"cell": {"a": 4.069, "b": 7.15, "c": 9.798}, "sites": [["La", "2a", 0, 0, 0], ["Ni", "2b", 0, 0.5, 0.2449], ["Pd", "2b", 0, 0.5, 0.7693], ["Al", "2b", 0, 0.5, 0.0131], ["Al", "4d", 0, 0.1829, 0.6642], ["Al", "4d", 0, 0.1951, 0.3506]], "relaxed_in": "r²SCAN", "starting_structure": "a calculated one from the Open Quantum Materials Database"}, "values": {"plasma_frequency_eV": 4.87, "rms_fermi_velocity_1e5_m_per_s": 7.32, "resistivity_times_mean_free_path_1e-16_ohm_m2": 16.0, "lowest_plasma_frequency_eV": 4.36, "highest_plasma_frequency_eV": 5.24, "resistivity_times_mean_free_path_along_best_axis_1e-16_ohm_m2": 13.5, "resistivity_times_mean_free_path_along_worst_axis_1e-16_ohm_m2": 19.3}, "ground_state": {"method": "r²SCAN", "program": "dft", "energy_above_hull_meV_per_atom": 4, "magnetic_order": "none"}, "notes_on_the_results": {"notes": ["The plasma frequency is 5.24 eV along a, 4.96 along c and 4.36 along b, with a root mean square of 4.87. On their own k-mesh, these sums have 0.30 states per eV and atom at the Fermi level.", "The resistivity times λ is 13.5 × 10⁻¹⁶ Ω m² along a, 16.2 along c and 19.3 along b, with a harmonic mean of 16.0."]}, "run_times": {"this_property": ["r²SCAN single point with band energies (8 atoms, 320 k-points, bands at 98 k-points): 20 s on 4 vCPUs (AMD EPYC).", "r²SCAN single point with band energies, 2 runs (8 atoms, 320 k-points): 11 s (bands at 244 k-points) and 16 s (bands at 320 k-points) on 16 vCPUs (AMD EPYC).", "BoltzTraP2, band interpolation and Boltzmann transport, 2 runs (8 atoms, 5 bands): 8 s (98 irreducible k-points) and 11 s (244 irreducible k-points) on 4 vCPUs (Intel Xeon).", "Together these used 9.8 vCPU-minutes."]}}